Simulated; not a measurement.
{"material": "amorphous SiO₂/largely crystalline HfO₂ with an oxide layer of 50% Ga and 50% Sc", "family": "dipole layers between amorphous silica and largely crystalline hafnia", "design": {"dopant": "Ga", "codopant": "Sc", "share": 50}, "added_cations_1e14_per_cm2": {"Ga": 3.63, "Sc": 3.63}, "method": "Learned potentials made this structure. NEP89 quenched the two films, and PET-MAD relaxed them, and then, with every mass set to 25 u, melted the middle of the stack at 5000 K, held it at 3200 K for 4.5 ps, cooled it to 1400 K in 9 ps and then to 100 K, and relaxed it. r²SCAN at 500 eV (PAW, Γ point, dipole correction) then relaxed it for up to 12 steps, towards 0.12 eV/Å. Atoms tagged 0 stayed where the potentials put them, and those tagged 2 moved as one body. The undoped stacks' and crystalline oxides' values were calculated beforehand in the DFT code, with the same PAW files. A threshold shift is the vacuum step of a blank, which is the same stack with a layer of HfO₂, less this stack's.", "check_against_measurements": "This method missed its check: for six elements, differences between mean shifts were 0.32 V off, where 0.25 was allowed and predicting no change gives 0.44. That supports a large change's direction, and not its size. The other quantities are unchecked. No measured shift was compared for Ga. Measured with Sc alone, in other stacks: −0.05 V for a whole film of its oxide, with fixed charge taken out (Adachi et al., ECS Transactions 11(4), 157, 2007).", "limits": "There is no silicon channel, gate metal or fixed charge, and the layer was put at the interface by hand. The potentials have no explicit long-range electrostatics. PET-MAD's energies favour large dipoles more than r²SCAN's do, so it probably exaggerates differences between layers. The slab's free faces can set its gap. The melt's height is fixed by an assumed volume for each oxide, which the added thickness mostly repeats.", "note": "This is one small glass. Its step scatters from glass to glass by 0.6 to 1.2 V, depending on the layer, so only the mean of many is a prediction. A state's shares are as the DFT code divides it among the atoms, and another division would give other shares.", "zero_of_the_shifts": "The blank only adds HfO₂ to HfO₂, which should shift nothing, yet its vacuum step lies 0.26 ± 0.05 V from that of the stack with no layer, for an unknown cause. So the zero of these shifts is unsure by about that much, and those from the blank were mostly more negative than the measured ones. This layer's mean shift is negative from the blank and positive from the stack with no layer, so the calculation doesn't show which way it moves a threshold.", "threshold_shift_of_all_cells_V": {"mean": -0.052, "standard_error": 0.061, "cells": 126, "mean_from_the_stack_with_no_layer": 0.207}, "r2SCAN": {"vacuum_step_hafnia_less_silica_eV": -1.227, "slab_gap_eV": 4.347, "highest_filled_state_shares": {"Si": 0.0, "O": 0.95, "Hf": 0.03, "Ga": 0.01, "Sc": 0.01}, "lowest_empty_state_shares": {"Si": 0.0, "O": 0.45, "Hf": 0.47, "Ga": 0.06, "Sc": 0.02}, "threshold_shift_V": -0.02, "largest_force_left_eV_per_angstrom": 0.104, "dopants": {"Ga": {"effective_coordination_number": 4.04, "oxygen_bond_angstrom": 1.869, "share_of_its_oxygens_on_Si": 0.06, "share_of_its_oxygens_on_Hf": 0.88}, "Sc": {"effective_coordination_number": 4.97, "oxygen_bond_angstrom": 2.06, "share_of_its_oxygens_on_Si": 0.35, "share_of_its_oxygens_on_Hf": 0.71}}, "Si_O_Si_bridges": 45, "oxygens_on_one_Si": 6, "O_O_bonds": 0}, "structure_from_the_learned_potentials": {"cell_angstrom": [10.5, 10.5, 29.0], "elements": "Si O O O O O O Si O Si O O Si O Si Si O O O O O O O Si O Si Si Si O Si O O Si O Si O O O Si Si O O O O O O Si Si O O O O O O Si Si O O O O O Si Si O O O O Si O Si O Si Hf O O Hf O O Hf Hf Hf O O Hf O O Hf O O O O O O Hf Hf O O Hf O O O O O O O O Hf O O Hf O O Hf Hf O O Hf O O O O O O Hf O Hf O O O Hf O O O Hf Hf Hf Hf O O O O O Hf Hf O O Ga O O O Ga Sc Sc Ga Ga O O O Sc O O Sc O O", "tags": "11101010101011101001100101010110001111101001011000011100110100110100000121111222111222112121221211121112111222122122121122212111121221212121222211111111111111111111", "positions_angstrom": [[7.137, 4.066, 12.158], [2.526, 10.482, 11.493], [9.894, 0.101, 16.2], [4.388, 4.452, 6.348], [2.55, 7.793, 11.85], [7.135, 4.186, 6.281], [2.406, 2.7, 12.017], [8.097, 5.47, 6.657], [7.137, 2.455, 12.411], [2.338, 1.19, 6.093], [6.416, 1.318, 10.088], [5.652, 2.505, 7.726], [5.568, 7.327, 9.904], [7.001, 6.588, 10.111], [9.847, 5.232, 12.917], [0.326, 8.301, 8.718], [8.234, 8.481, 11.902], [5.387, 7.601, 8.326], [7.51, 8.94, 7.259], [6.73, 10.474, 12.404], [2.098, 5.13, 10.782], [2.685, 3.723, 8.06], [7.8, 0.941, 7.85], [1.387, 3.703, 11.195], [9.202, 10.196, 5.704], [6.242, 1.329, 11.705], [0.176, 9.542, 6.035], [3.064, 6.233, 11.474], [9.549, 5.746, 5.956], [3.229, 1.444, 11.363], [10.008, 6.557, 11.965], [5.148, 8.707, 6.064], [6.307, 1.23, 8.497], [0.181, 9.492, 7.649], [1.76, 9.096, 11.205], [4.8, 6.502, 14.888], [9.599, 8.043, 9.733], [4.321, 6.475, 10.493], [7.339, 5.182, 9.382], [5.132, 10.328, 6.32], [8.286, 4.809, 13.03], [1.743, 5.409, 6.12], [5.978, 4.854, 8.562], [3.194, 5.784, 13.025], [0.517, 6.892, 7.927], [3.425, 1.757, 9.776], [5.721, 7.875, 14.837], [0.481, 6.482, 6.353], [0.49, 7.967, 5.568], [2.345, 2.781, 5.635], [3.814, 0.568, 5.775], [5.747, 8.674, 10.799], [1.632, 8.717, 9.622], [0.109, 4.035, 12.1], [2.765, 4.144, 6.49], [6.256, 7.944, 6.995], [7.618, 4.156, 10.577], [6.2, 8.07, 13.332], [8.501, 5.274, 8.232], [4.669, 1.47, 12.054], [6.557, 0.323, 5.658], [7.849, 10.387, 6.588], [6.724, 8.918, 12.074], [0.258, 9.1, 11.795], [1.267, 0.123, 5.463], [1.074, 2.837, 9.829], [5.297, 0.058, 7.946], [2.272, 2.344, 8.806], [1.971, 1.234, 7.676], [5.749, 4.013, 7.172], [7.004, 6.656, 6.377], [9.637, 8.005, 11.361], [10.049, 2.196, 23.102], [4.692, 1.58, 15.101], [7.4, 3.884, 19.872], [0.774, 5.711, 19.385], [9.873, 0.314, 19.092], [3.651, 3.945, 23.528], [2.209, 7.444, 22.007], [4.8, 5.693, 23.095], [6.341, 2.298, 15.963], [7.825, 9.16, 18.143], [3.372, 3.919, 15.902], [10.047, 5.696, 23.11], [6.049, 5.694, 21.51], [6.091, 0.443, 23.476], [0.793, 2.159, 19.272], [2.069, 3.902, 19.85], [8.9, 7.447, 23.537], [1.696, 9.152, 14.155], [8.903, 0.452, 23.536], [1.852, 0.464, 19.896], [8.9, 3.944, 23.532], [4.798, 9.191, 23.1], [0.668, 9.282, 19.468], [0.799, 9.189, 21.525], [6.099, 4.165, 15.319], [8.74, 3.966, 18.283], [2.249, 5.737, 18.064], [0.842, 3.947, 23.475], [7.133, 7.243, 19.681], [8.236, 2.092, 15.413], [7.643, 5.548, 17.604], [3.327, 9.192, 21.713], [9.884, 2.384, 17.589], [1.713, 8.924, 17.825], [0.998, 9.311, 15.945], [8.578, 2.197, 21.713], [0.843, 0.446, 23.475], [7.464, 7.446, 22.003], [4.799, 4.114, 19.629], [3.651, 7.444, 23.527], [10.05, 9.195, 23.112], [3.407, 4.048, 18.083], [8.577, 9.198, 21.726], [3.323, 5.694, 21.711], [8.413, 0.535, 17.575], [0.806, 2.195, 21.519], [2.036, 2.547, 17.745], [6.773, 0.492, 19.742], [0.797, 5.698, 21.523], [3.33, 2.193, 21.718], [6.092, 3.95, 23.475], [6.006, 2.445, 19.41], [3.652, 0.442, 23.531], [6.073, 9.024, 19.38], [10.158, 5.445, 17.526], [4.606, 9.298, 18.024], [5.668, 4.574, 12.535], [7.465, 0.447, 22.008], [1.92, 7.47, 19.937], [8.576, 5.697, 21.722], [6.091, 7.44, 23.471], [8.599, 7.353, 17.802], [7.462, 3.947, 22.003], [4.475, 0.002, 16.368], [4.798, 2.194, 23.107], [7.39, 2.425, 17.862], [6.052, 2.2, 21.525], [4.618, 7.541, 19.851], [0.841, 7.446, 23.485], [6.052, 9.19, 21.518], [2.213, 3.944, 22.002], [2.214, 0.443, 22.004], [6.818, 7.617, 15.982], [4.513, 8.957, 15.074], [0.353, 6.249, 15.952], [10.433, 5.48, 14.382], [6.528, 0.308, 16.61], [0.972, 2.47, 14.842], [2.45, 2.27, 15.866], [2.886, 7.635, 14.142], [3.269, 7.543, 18.353], [5.551, 5.92, 19.688], [10.009, 1.958, 15.644], [4.764, 5.89, 17.866], [9.888, 7.859, 16.316], [1.928, 7.193, 15.795], [6.062, 5.762, 16.429], [4.837, 2.286, 17.736], [9.971, 7.487, 19.246], [4.447, 4.559, 14.111], [10.1, 3.954, 19.685], [2.496, 0.377, 16.194]]}, "structure_after_r2SCAN": {"cell_angstrom": [10.5, 10.5, 29.0], "elements": "Si O O O O O O Si O Si O O Si O Si Si O O O O O O O Si O Si Si Si O Si O O Si O Si O O O Si Si O O O O O O Si Si O O O O O O Si Si O O O O O Si Si O O O O Si O Si O Si Hf O O Hf O O Hf Hf Hf O O Hf O O Hf O O O O O O Hf Hf O O Hf O O O O O O O O Hf O O Hf O O Hf Hf O O Hf O O O O O O Hf O Hf O O O Hf O O O Hf Hf Hf Hf O O O O O Hf Hf O O Ga O O O Ga Sc Sc Ga Ga O O O Sc O O Sc O O", "tags": "11101010101011101001100101010110001111101001011000011100110100110100000121111222111222112121221211121112111222122122121122212111121221212121222211111111111111111111", "positions_angstrom": [[7.177, 4.021, 12.129], [2.587, 10.446, 11.464], [10.165, 0.018, 16.135], [4.388, 4.452, 6.348], [2.609, 7.746, 11.806], [7.135, 4.186, 6.281], [2.347, 2.653, 11.995], [8.097, 5.47, 6.657], [7.173, 2.413, 12.404], [2.338, 1.19, 6.093], [6.411, 1.29, 10.094], [5.652, 2.505, 7.726], [5.589, 7.306, 9.893], [7.023, 6.573, 10.112], [9.847, 5.221, 12.895], [0.326, 8.301, 8.718], [8.271, 8.619, 11.866], [5.387, 7.601, 8.326], [7.51, 8.94, 7.259], [6.607, 10.449, 12.443], [2.12, 5.093, 10.784], [2.685, 3.723, 8.06], [7.8, 0.941, 7.85], [1.369, 3.677, 11.167], [9.202, 10.196, 5.704], [6.22, 1.322, 11.713], [0.176, 9.542, 6.035], [3.114, 6.179, 11.454], [9.549, 5.746, 5.956], [3.225, 1.438, 11.352], [9.956, 6.577, 11.986], [5.148, 8.707, 6.064], [6.307, 1.23, 8.497], [0.181, 9.492, 7.649], [1.813, 9.06, 11.192], [4.99, 6.421, 14.871], [9.609, 8.055, 9.74], [4.36, 6.426, 10.466], [7.348, 5.164, 9.382], [5.132, 10.328, 6.32], [8.294, 4.782, 13.022], [1.743, 5.409, 6.12], [5.978, 4.854, 8.562], [3.303, 5.752, 13.001], [0.517, 6.892, 7.927], [3.426, 1.762, 9.769], [5.893, 7.798, 14.773], [0.481, 6.482, 6.353], [0.49, 7.967, 5.568], [2.345, 2.781, 5.635], [3.814, 0.568, 5.775], [5.758, 8.673, 10.753], [1.648, 8.698, 9.608], [0.083, 4.039, 12.042], [2.765, 4.144, 6.49], [6.256, 7.944, 6.995], [7.654, 4.121, 10.552], [6.222, 7.952, 13.216], [8.501, 5.274, 8.232], [4.658, 1.553, 12.049], [6.557, 0.323, 5.658], [7.849, 10.387, 6.588], [6.723, 8.917, 12.033], [0.321, 9.067, 11.808], [1.267, 0.123, 5.463], [1.052, 2.826, 9.797], [5.297, 0.058, 7.946], [2.272, 2.344, 8.806], [1.971, 1.234, 7.676], [5.749, 4.013, 7.172], [7.004, 6.656, 6.377], [9.65, 8.03, 11.366], [10.4, 2.132, 23.02], [5.032, 1.426, 15.005], [7.726, 3.824, 19.795], [1.129, 5.642, 19.3], [10.216, 0.238, 19.01], [4.002, 3.88, 23.447], [2.56, 7.379, 21.925], [5.151, 5.629, 23.013], [6.609, 2.224, 15.868], [8.138, 9.084, 18.068], [3.606, 3.798, 15.83], [10.398, 5.631, 23.029], [6.4, 5.63, 21.428], [6.442, 0.378, 23.395], [1.077, 2.073, 19.205], [2.414, 3.849, 19.774], [9.251, 7.382, 23.456], [1.953, 9.16, 14.091], [9.254, 0.388, 23.455], [2.198, 0.401, 19.812], [9.252, 3.88, 23.451], [5.149, 9.126, 23.019], [1.032, 9.221, 19.386], [1.15, 9.124, 21.444], [6.297, 4.083, 15.239], [9.06, 3.905, 18.206], [2.598, 5.685, 17.974], [1.193, 3.882, 23.394], [7.481, 7.167, 19.594], [8.486, 1.943, 15.33], [7.982, 5.485, 17.485], [3.678, 9.128, 21.631], [10.15, 2.298, 17.508], [2.05, 8.831, 17.726], [1.251, 9.237, 15.881], [8.929, 2.132, 21.632], [1.194, 0.381, 23.394], [7.815, 7.381, 21.922], [5.125, 4.044, 19.569], [4.002, 7.379, 23.446], [10.401, 9.13, 23.031], [3.719, 3.972, 18.028], [8.928, 9.133, 21.644], [3.674, 5.629, 21.63], [8.672, 0.481, 17.511], [1.157, 2.13, 21.438], [2.294, 2.508, 17.696], [7.131, 0.436, 19.649], [1.148, 5.634, 21.442], [3.681, 2.128, 21.637], [6.443, 3.886, 23.394], [6.324, 2.384, 19.327], [4.003, 0.377, 23.45], [6.409, 8.961, 19.295], [10.495, 5.378, 17.474], [4.918, 9.219, 17.986], [5.708, 4.539, 12.46], [7.816, 0.382, 21.927], [2.274, 7.409, 19.857], [8.927, 5.632, 21.641], [6.442, 7.376, 23.39], [8.922, 7.282, 17.798], [7.813, 3.882, 21.922], [4.726, -0.043, 16.344], [5.149, 2.129, 23.026], [7.668, 2.406, 17.767], [6.403, 2.136, 21.443], [4.976, 7.456, 19.788], [1.192, 7.381, 23.403], [6.403, 9.125, 21.437], [2.564, 3.879, 21.921], [2.566, 0.378, 21.923], [7.064, 7.568, 15.835], [4.71, 8.885, 15.076], [0.56, 6.186, 15.858], [10.467, 5.412, 14.353], [6.784, 0.255, 16.639], [1.191, 2.441, 14.767], [2.625, 2.208, 15.833], [3.114, 7.622, 14.046], [3.633, 7.476, 18.292], [5.893, 5.832, 19.61], [10.252, 1.843, 15.544], [5.119, 5.797, 17.783], [10.146, 7.81, 16.276], [2.119, 7.115, 15.643], [6.399, 5.693, 16.319], [5.1, 2.208, 17.68], [10.322, 7.421, 19.194], [4.584, 4.526, 14.097], [10.43, 3.882, 19.604], [2.746, 0.346, 16.152]]}, "run_times": ["melt and quench of 2 cells with the learned potential PET-MAD, 64 runs (164 atoms): 2,582 to 6,351 s each on 4 vCPUs (AMD EPYC, Intel Xeon).", "r²SCAN relaxation, 127 runs (164 atoms): 113 to 1,102 s each on 16 vCPUs (AMD EPYC, Intel Xeon).", "HSE06 single point, 4 runs (164 atoms): 692 to 893 s each on 16 vCPUs (AMD EPYC, Intel Xeon)."]}